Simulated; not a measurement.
{"formula": "Ba4La2Cu2O9", "space_group": "P-4n2", "property": "relaxed structure and formation energy", "method": {"name": "r²SCAN", "program": "dft", "known_error": "On oxides and halides in our tests, it missed measured formation enthalpies by 0.07 eV per atom and volumes by 1% on average. Its competing phases and elements may have used any of our builds. Put on one zero, their energies agreed within 0.13 meV per atom in nine of ten, but about one magnetic run in fifty ended in another state."}, "notes": ["A learned potential took the relaxation's first steps, and DFT finished it. No distortion of lower symmetry was looked for, except any that an order of spins or orbitals brings, so the crystal may be unstable against one.", "The hull is built from a list of measured and predicted phases of these elements, in the same method. Most of those were relaxed by a learned potential and then loosely by DFT, which in a few left the potential's cell as it was.", "In our tests the cohesive energies of 22 transition metals missed by 0.4 eV per atom on average, and a compound carries its elements' errors in proportion.", "A label such as O1 counts that element's sites, in the structure's order.", "The formation energy is relative to bcc Ba, double hcp La, fcc Cu and O₂ molecules.", "Our list of phases has no other structure of this formula, so none was compared.", "Its gap is called direct or indirect in the zone of the magnetic cell, which is twice as large as the crystal's primitive cell and folds its bands.", "r²SCAN can choose the wrong magnetic order, or give one to a crystal that really has none."], "caution": "Some of these results are doubtful; see the notes after them.", "structure": {"cell": {"a": 12.037, "c": 3.907}, "sites": [["Ba", "8i", 0.1116, 0.1702, 0.7578], ["La", "4f", 0.3885, 0.1115, 0.25], ["Cu", "4f", 0.1044, 0.3956, 0.25], ["O", "2a", 0, 0, 0], ["O", "4f", 0.2529, 0.2471, 0.25], ["O", "4g", 0.4037, 0.9037, 0.25], ["O", "8i", 0.0206, 0.713, 0.2508]], "relaxed_in": "r²SCAN", "before_relaxation": {"source": "a guess, made by putting other elements into another crystal's structure, and relaxing or resizing it with learned potentials", "space_group": "P-4n2", "cell": {"a": 12.033, "c": 3.904}, "sites": [["Ba", "8i", 0.1134, 0.1702, 0.7586], ["La", "4f", 0.3906, 0.1094, 0.25], ["Cu", "4f", 0.1032, 0.3968, 0.25], ["O", "2a", 0, 0, 0], ["O", "4f", 0.2561, 0.2439, 0.25], ["O", "4g", 0.4028, 0.9028, 0.25], ["O", "8i", 0.0187, 0.712, 0.2506]]}}, "values": {"formation_energy_eV_per_atom": -2.631, "energy_above_hull_meV_per_atom": 0, "cohesive_energy_eV_per_atom": 5.54, "band_gap_eV": 1.32, "gap_is_direct": true, "least_direct_gap_eV": 1.32, "density_g_per_cm3": 6.44, "volume_Å3_per_atom": 16.65, "magnetic_order": "antiferromagnetic", "kind_of_order_is_decided_in_this_method": true, "net_moment_μB_per_formula_unit": 0.0, "dimensions_of_bonding": 3, "is_polar": false, "nearest_neighbours_Å": {"Cu–O": 1.96, "La–O": 2.31, "Ba–O": 2.63}, "neighbours": {"Ba": "7 O at 2.63 to 2.90 Å", "La": "7 O (1 at 2.31, 2 at 2.51 and 4 at 2.55 Å)", "Cu": "5 O (2 at 1.96, 2 at 1.99 and 1 at 2.53 Å) [CuO₅ square pyramid]", "O1": "4 Ba at 2.63 Å", "O2": "1 La at 2.31 Å, 1 Cu at 2.53 Å and 4 Ba (2 at 2.73 and 2 at 2.77 Å)", "O3": "2 Cu at 1.96 Å (172° apart), 2 La at 2.51 Å and 2 Ba at 2.82 Å", "O4": "1 Cu at 1.99 Å, 2 La at 2.55 Å and 3 Ba (1 at 2.77, 1 at 2.87 and 1 at 2.90 Å)"}, "shortest_distances_of_other_pairs_Å": {"La–Cu": 3.25, "Ba–Cu": 3.33, "Cu–Cu": 3.55, "Ba–Ba": 3.71, "Ba–La": 3.76, "La–La": 3.79}, "lowest_mixture_of_other_formulas": [{"formula": "Ba2CuO3", "space_group": "Immm", "share_of_atoms": 0.529, "formation_energy_eV_per_atom": -2.188, "structure_is_from": "the Materials Project"}, {"formula": "BaLa2CuO5", "space_group": "P4/mbm", "share_of_atoms": 0.265, "formation_energy_eV_per_atom": -2.884, "structure_is_from": "our own calculations"}, {"formula": "BaLa2O4", "space_group": "Pnma", "share_of_atoms": 0.206, "formation_energy_eV_per_atom": -3.432, "structure_is_from": "the Materials Project"}], "energy_above_that_mixture_meV_per_atom": -3}, "notes_on_the_results": {"notes": ["Through its 7 O, Ba shares faces with 1 Ba, 1 La and 2 Cu, edges with 4 Ba and 2 La, and corners with 5 Ba, 3 La and 1 Cu. Through its 7 O, La shares faces with 2 Ba, edges with 4 Ba, 3 La and 4 Cu, and corners with 6 Ba and 1 Cu. Through its 5 O, Cu shares faces with 4 Ba, edges with 4 La, and corners with 2 Ba, 1 La and 2 Cu (Cu–O–Cu 172°).", "The relaxed crystal is itself among the listed phases, one built by analogy with a form of Ba₄Sm₂Cu₂O₉.", "Without a U, the gap in r²SCAN of a compound with moments on an open d shell can be several times too narrow."]}, "run_times": {"relaxation_and_ground_state": ["The learned potential PET-MAD, first guess at the structure, which DFT may not use (34 atoms): 11 s on 4 vCPUs (AMD EPYC).", "r²SCAN single point, 4 runs (34 atoms): from 32 s (48 k-points, light settings) to 69 s (16 k-points, spin-polarised) on 4 vCPUs (AMD EPYC), summing to 3.2 min.", "r²SCAN single point, 14 runs: from 20 s (34 atoms, 81 k-points, light settings) to 1.8 min (34 atoms, 144 k-points, spin-polarised) on 16 vCPUs (AMD EPYC), summing to 12 min.", "r²SCAN relaxation, 5 runs (spin-polarised, 6 steps): from 64 s (68 atoms, 3×3×3 k-mesh) to 1.9 min (34 atoms, 90 k-points) on 16 vCPUs (AMD EPYC), summing to 7.8 min.", "r²SCAN single point with band energies, 2 runs (68 atoms, 45 k-points, spin-polarised): 1.9 min (bands at 18 k-points) and 2.8 min (bands at 21 k-points) on 16 vCPUs (AMD EPYC).", "Together these used 6.7 vCPU-hours."]}}